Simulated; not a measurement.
{"formula": "La3ZnN", "space_group": "Pm-3m", "property": "optical response and colour of a metal", "method": {"name": "r²SCAN+rVV10", "program": "dft", "known_error": "In our tests on 21 metals, its reflectance near 633 nm missed the measured one by 4 percentage points in the median, but by 19 to 28 in copper, TiN and AuAl₂, and in an earlier test by 38 in VN."}, "notes": ["The spectrum is that of independent particles, without local fields or spin–orbit coupling. The free electrons' damping isn't calculated, but taken as 0.1 eV. The transitions between bands are smeared by 0.1 eV, and their lifetimes, which would smooth peaks and dips, are left out.", "A reflectance is a flat surface's at normal incidence, and the colour is that of its mirror reflection in daylight. They and ε are means over polarisations. The film is free-standing and has that mean ε, and the sunlight is AM1.5G. The sphere is far smaller than the wavelength, and a value for a range is a mean over photon energy. The dip is the lowest clear local minimum from 390 to 750 nm, and its place is only rough.", "r²SCAN+rVV10 misplaces the f levels of La, so the transitions from or to them are unreliable.", "The lowest plasmon is taken as the first energy at which ε₁ rises through zero with an ε₂ under 2, or under 5 if that zero is sharp. The strongest peak of energy loss can lie far higher. Over 8 eV ε₁ often grazes zero, so the plasmon can be many eV wide, and another zero could have counted. Its energy hasn't been tested against measurement."], "caution": "The crystal's structure or ground state is in some doubt; see the notes after the results.", "values": {"unscreened_plasma_energy_of_free_electrons_eV": 4.36, "lowest_plasmon_eV": 11.39, "interband_onset_eV": null, "reflectance_percent": {"450 nm": 53, "550 nm": 58, "633 nm": 62, "650 nm": 62}, "permittivity_at_633_nm": {"ε1": -7.8, "ε2": 18}, "dip_in_reflectance": {"wavelength_nm": 550, "reflectance_percent": 58}, "interband_ε2": {"0.5 eV": 45, "0.75 eV": 14, "1 eV": 12, "1.25 eV": 14, "1.5 eV": 23, "2 eV": 17, "3 eV": 5.6, "5 eV": 8.3}, "plasmonic_quality_−ε1/ε2_at_633_nm": 0.43, "colour_CIELAB": {"L*": 82, "a*": -2, "b*": 5, "C*": 6}, "sunlight_absorbed_by_an_opaque_piece_percent": 42, "daylight_through_a_10_nm_film_percent": 29, "absorption_of_a_small_sphere_in_water_um2_per_um3": {"400 to 700 nm": 28, "700 to 1350 nm": 6.8}, "mean_interband_ε2_from_800_to_2500_nm": 17}, "structure": {"cell": {"a": 5.057}, "sites": [["La", "3c", 0, 0.5, 0.5], ["Zn", "1a", 0, 0, 0], ["N", "1b", 0.5, 0.5, 0.5]], "relaxed_in": "r²SCAN+rVV10", "starting_structure": "a calculated one from the Alexandria database"}, "ground_state": {"method": "r²SCAN+rVV10", "program": "dft", "energy_above_hull_meV_per_atom": 55, "magnetic_order": "none"}, "notes_on_the_results": {"notes": ["The mean ε₁ first rises through zero at 1.13 eV, but with an ε₂ of 15 that is too damped to count as a plasmon. The lowest zero that is sharp, or has little loss, is the plasmon at 11.39 eV.", "Up to 8 eV, the mean ε₂ of the transitions between bands has local peaks of 27 at 1.7 eV and 8.3 at 5.0 eV. It is already over 1 at 0.3 eV, the lowest energy that is looked at, so no onset is given. A clear window, in which it stays under 1 just above the plasmon, is looked for only where the plasmon lies under 5 eV.", "Between 0.5 and 5 eV, a small sphere of it in water absorbs with its most prominent peak at 3.28 eV, where its cross-section for each volume is 58 μm² per μm³ and ε is −1.2 + 4.9i. The sphere's plasmon needs ε₁ near −3.5 and a small ε₂.", "The remaining notes are on the crystal's structure and ground state.", "The crystal lies 55 meV per atom above another structure of this formula, one from OQMD in space group Pnma."]}, "run_times": {"this_property": ["r²SCAN+rVV10 single point with independent-particle optics (5 atoms, 500 k-points, 100 bands, k·p interpolation between the k-points): 43 s on 4 vCPUs (Intel Xeon)."]}}